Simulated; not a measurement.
{"formula": "Cs2PdCrS4", "space_group": "Fddd", "property": "effective masses", "method": {"name": "r²SCAN+rVV10 without spin–orbit coupling or phonons, as the bare bands' conductivity masses, averaged over each edge's carriers at 300 K", "program": "The DFT code and BoltzTraP2 26.3.1"}, "notes": ["A carrier's mass is the harmonic mean over directions.", "The distance to the next band is the least at one k-point, among the states within 0.1 eV of the edge.", "Coordinates of k are in the reciprocal axes of the conventional cell."], "caution": "Some of these results are doubtful; see the notes after them.", "values": {"electron_mass_mₑ": 5.4, "electron_masses_by_direction_mₑ": {"along c": 4.5, "along a": 5.5, "along b": 6.5}, "electron_density_of_states_mass_mₑ": 6.7, "effective_density_of_conduction_states_at_300_K_per_cm3": 4.4e+20, "conduction_bottom_at": "Γ", "distance_to_the_next_conduction_band_eV": 0.0, "hole_mass_mₑ": 1.9, "hole_masses_by_direction_mₑ": {"along a": 1.1, "along b": 3.1, "along c": 3.2}, "hole_density_of_states_mass_mₑ": 2.7, "effective_density_of_valence_states_at_300_K_per_cm3": 1.1e+20, "valence_top_at": "near k = (0.53, 0.03, 0.03)", "distance_to_the_next_valence_band_eV": 0.03}, "structure": {"origin_choice": 2, "cell": {"a": 5.453, "b": 14.008, "c": 23.411}, "sites": [["Cs", "16g", 0.125, 0.125, 0.3024], ["Pd", "8a", 0.125, 0.125, 0.125], ["Cr", "8b", 0.125, 0.125, 0.625], ["S", "32h", 0.0888, 0.2842, 0.8218]], "relaxed_in": "r²SCAN+rVV10", "starting_structure": "a calculated one from the Alexandria database"}, "ground_state": {"method": "r²SCAN+rVV10", "program": "dft", "energy_above_hull_meV_per_atom": 111, "magnetic_order": "none"}, "notes_on_the_results": {"notes": ["The gap of these bands, 0.40 eV, is well under HSE06's with spin–orbit coupling, 1.09, but HSE06 can overstate the gaps of such compounds, so either may be the nearer.", "The remaining notes are on the crystal's structure and ground state.", "In r²SCAN+rVV10, a gap as narrow as this crystal's is often half the real one, or less."], "on_the_method": {"known_error": "We have no test on bands as narrow as its electrons', whose masses depend strongly on the functional, and whose real carriers often hop as small polarons."}}, "run_times": {"this_property": ["r²SCAN+rVV10 single point with band energies, 7 runs (16 atoms, 81 k-points): from 8 s (bands at 2 k-points) to 49 s (bands at 320 k-points) on 16 vCPUs, summing to 2.5 min.", "BoltzTraP2, band interpolation and Boltzmann transport (16 atoms, 8 bands, 417 irreducible k-points): 23 s on 4 vCPUs (Intel Xeon).", "Together these used 42 vCPU-minutes."]}}